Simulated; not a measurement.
{"formula": "CdZnTe2", "space_group": "P-4m2", "property": "point defect", "of": {"defect": "interstitial Te"}, "method": {"name": "HSE06 supercell at one k-point, with the atoms held where r²SCAN+rVV10 left them after a search in PBEsol, and corrected for its size", "program": "VASP 6.6.1, with our DFT code for the band gap and the permittivities, and pydefect 0.10.1 for the correction", "known_error": "This sort of defect wasn't checked systematically, but donors' levels deeper than 0.1 eV were 0.3 eV from measured ones on average, and anion vacancies' 0.5 eV."}, "notes": ["Charges from +2 to −2 were calculated, in a supercell of 48 atoms whose images lie 11.8 Å apart. There, at one mean-value k-point, away from Γ, VASP relaxed 17 defect structures with PBEsol, and then, with r²SCAN+rVV10, the best at each charge that the defect held. A relaxation stops, often at its first step in the second functional, once it is predicted to gain under 4 meV more in the first or 8 meV in the second, and that gain is counted. One that runs out of steps may have up to 50 meV left. The size correction (after Kumagai and Oba) uses a static permittivity of 10.4 to 10.6 by axis.", "Each charge's spin was chosen in PBEsol, at a k-point that splits degenerate levels, so a higher one may be the true one. Only its likeliest places were calculated, so a lower one may have been missed. Only the nearest neighbours are listed, so longer bonds may be left out.", "The remaining notes are on the crystal's structure and ground state.", "The gap in r²SCAN+rVV10 is typically 20 to 30% too narrow, by our tests.", "With spin–orbit coupling a gap in r²SCAN+rVV10 is usually too narrow, so it needn't be nearer the real one than the gap without."], "caution": "Some of these results are doubtful; see the notes after them.", "structure": {"cell": {"a": 4.436, "c": 6.346}, "sites": [["Cd", "1a", 0, 0, 0], ["Zn", "1c", 0.5, 0.5, 0.5], ["Te", "2g", 0, 0.5, 0.2705]], "relaxed_in": "r²SCAN+rVV10", "starting_structure": "an ordered model of a disordered alloy, made by putting other elements into a structure from the Materials Project or the Crystallography Open Database and relaxing it with the learned potential PET-OMat"}, "values": {"host_band_gap_eV": 1.82, "stable_charges": [2, 1, 0], "transition_levels": [{"charges": "+2/+1", "above_valence_band_eV": 0.09, "below_conduction_band_eV": 1.73}, {"charges": "+1/0", "above_valence_band_eV": 0.24, "below_conduction_band_eV": 1.58}]}, "ground_state": {"method": "r²SCAN+rVV10", "program": "our DFT code", "energy_above_hull_meV_per_atom": 12, "magnetic_order": "none"}, "notes_on_the_results": {"notes": ["VASP then ran HSE06 on four of the defect's structures and on the perfect cell, with the atoms held. Those are the states that were stable in r²SCAN or might become so, and the hybrid hasn't tested any other charge. The valence-band top is the perfect cell's highest level, moved by r²SCAN's step from its k-point to the true top, and the gap of 1.8 eV is HSE06's by our DFT code. These values leave out spin–orbit coupling, which narrows the ground state's gap by 0.27 eV.", "As the Fermi level rises through the gap, the defect's charge goes from +2 to +1, then 0. (+2/+1) lies 0.09 eV above the valence-band top and 1.73 eV below the conduction-band bottom. (+1/0) lies 0.24 eV above the valence-band top and 1.58 eV below the conduction-band bottom. No negative state was found to be stable in the gap (though the crossing (0/−1) lies only 0.45 eV inside the conduction band).", "Counting from the valence-band top, the study from r²SCAN+rVV10's energies, in the same gap, has (+1/0) at 0.24 eV.", "At a charge of 0, it has 1 Zn at 2.55 Å, 1 Te at 2.78 Å and 2 Cd at 2.99 to 3.10 Å, and one Te atom has moved 1.5 Å away from it. At a charge of +1, with one unpaired electron and 72% of the atoms' spin on two Te, it has 1 Zn at 2.60 Å, 1 Te at 2.72 Å and 2 Cd at 3.11 to 3.14 Å, and one Te atom has moved 1.5 Å away from it. At a charge of +2, it has 1 Zn at 2.57 Å and 2 Te at 2.78 to 2.80 Å, and one Zn atom has moved 1.3 Å away from it.", "That near the valence-band top, and at so high a charge, (+2/+1) may not lie in the gap at all, given the error of the correction for the cell's size.", "The charge +1 is stable by only 0.07 eV, which is within this method's error, so it may not be stable at all.", "The remaining notes are on the crystal's structure and ground state.", "Another structure of this formula, one from the Materials Project in space group I-42d, lies 8 meV per atom below the crystal."]}, "run_times": {"this_property": ["Our DFT code, r²SCAN single point, 2 runs (4 atoms): 5 s (72 k-points) and 7 s (294 k-points) on 4 vCPUs (AMD EPYC).", "Our DFT code, r²SCAN single point with band energies, 3 runs (4 atoms): from 4 s (72 k-points, bands at 13 k-points) to 10 s (72 k-points, bands at 66 k-points) on 4 vCPUs (AMD EPYC), summing to 18 s.", "Our DFT code, HSE06 single point with band energies (4 atoms, 108 k-points, bands at 2 k-points): 22 s on 16 vCPUs (Intel Xeon).", "Our DFT code, r²SCAN DFPT Γ-point phonons, permittivity and Born charges with their ground state (4 atoms, 245 k-points, 700-point k-mesh for the density and further k-points of its own for the field's response): 1.8 min on 4 vCPUs (Intel Xeon Platinum 8375C).", "pydefect, finite-size charge corrections, 19 runs: 1 to 3 s each on 4 vCPUs, summing to 34 s.", "Its runs, timed or not, include those on the perfect crystal, and the semilocal search for the defect's structures."]}}